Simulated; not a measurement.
{"formula": "Mn7V(PO4)12", "space_group": "P1", "property": "magnetic ground state among collinear orders", "method": {"name": "r²SCAN+U (U = 1.7 eV on Mn and 1 eV on V)", "program": "dft", "known_error": "On oxides and halides with a U in our tests, it told rightly whether a magnet has a net moment or is an antiferromagnet in 158 of 184, missed measured ordered moments by 0.3 μB on average, and gave an order to 10 of 11 that really have none. Its competing phases and elements may have used any of our builds. Put on one zero, their energies agreed within 0.13 meV per atom in nine of ten, but about one magnetic run in fifty ended in another state."}, "notes": ["The moments are spins alone, and a site's is that within a sphere whose radius is about 0.4 of its atom's shortest bond.", "A label such as Mn1 counts that element's sites, in the structure's order.", "The polarisation is averaged over about 0.1 eV."], "caution": "Some of these results are doubtful; see the notes after them.", "structure": {"cell": {"a": 8.372, "b": 8.126, "c": 11.418, "alpha": 89.19, "beta": 90.18, "gamma": 89.96}, "sites": [["Mn", "1a", 0, 0, 0], ["Mn", "1a", -0.003, 0.4985, 0.2638], ["Mn", "1a", 0.4432, 0.5059, 0.4982], ["Mn", "1a", 0.4387, 0.9982, 0.7658], ["Mn", "1a", 0.4997, 0.5043, 0.9941], ["Mn", "1a", 0.4998, 1.0004, 0.264], ["Mn", "1a", 0.9391, 1.0067, 0.4974], ["V", "1a", 0.9409, 0.5021, 0.7608], ["P", "1a", 0.0894, 0.1414, 0.7348], ["P", "1a", 0.0885, 0.6428, 0.521], ["P", "1a", 0.2188, 0.2152, 0.3707], ["P", "1a", 0.2199, 0.7204, 0.8736], ["P", "1a", 0.3556, 0.1416, 0.0262], ["P", "1a", 0.3554, 0.6446, 0.2297], ["P", "1a", 0.5792, 0.3604, 0.7361], ["P", "1a", 0.5878, 0.8577, 0.5301], ["P", "1a", 0.719, 0.7866, 0.8896], ["P", "1a", 0.7191, 0.2874, 0.3903], ["P", "1a", 0.8543, 0.8625, 0.2381], ["P", "1a", 0.8522, 0.3559, 0.0286], ["O", "1a", 0.0379, 0.5282, 0.4227], ["O", "1a", 0.0487, 0.1125, 0.8624], ["O", "1a", 0.0426, 0.3208, 0.703], ["O", "1a", 0.0849, 0.8252, 0.4865], ["O", "1a", 0.1413, 0.3135, 0.2679], ["O", "1a", 0.0938, 0.8124, 0.9423], ["O", "1a", 0.1367, 0.5726, 0.8168], ["O", "1a", 0.1002, 0.1617, 0.465], ["O", "1a", 0.1901, 0.0844, 0.0669], ["O", "1a", 0.174, 0.6243, 0.213], ["O", "1a", 0.2541, 0.592, 0.5645], ["O", "1a", 0.2704, 0.1343, 0.7164], ["O", "1a", 0.2995, 0.0632, 0.3217], ["O", "1a", 0.3404, 0.6593, 0.9648], ["O", "1a", 0.2911, 0.8215, 0.7718], ["O", "1a", 0.3401, 0.3267, 0.43], ["O", "1a", 0.351, 0.3228, -0.0137], ["O", "1a", 0.3949, 0.8224, 0.1945], ["O", "1a", 0.4077, 0.0274, 0.927], ["O", "1a", 0.3947, 0.619, 0.3593], ["O", "1a", 0.468, 0.3767, 0.6308], ["O", "1a", 0.4895, 0.9774, 0.6042], ["O", "1a", 0.472, 0.1251, 0.1285], ["O", "1a", 0.4544, 0.5251, 0.1565], ["O", "1a", 0.5224, 0.4762, 0.8326], ["O", "1a", 0.5471, 0.8843, 0.4015], ["O", "1a", 0.5483, 0.6799, 0.5677], ["O", "1a", 0.5842, 0.1796, 0.7758], ["O", "1a", 0.6488, 0.6809, 0.9898], ["O", "1a", 0.5963, 0.1853, 0.3257], ["O", "1a", 0.598, 0.8438, 0.7981], ["O", "1a", 0.642, 0.4406, 0.4413], ["O", "1a", 0.6697, 0.3645, 0.0366], ["O", "1a", 0.6877, 0.9152, 0.1964], ["O", "1a", 0.7484, 0.4162, 0.7028], ["O", "1a", 0.7693, 0.874, 0.5488], ["O", "1a", 0.8399, 0.3429, 0.2969], ["O", "1a", 0.801, 0.9359, 0.9416], ["O", "1a", 0.8394, 0.6819, 0.8199], ["O", "1a", 0.7978, 0.1891, 0.4922], ["O", "1a", 0.8981, 0.181, 0.0665], ["O", "1a", 0.8538, 0.6807, 0.2778], ["O", "1a", 0.9037, 0.9767, 0.3382], ["O", "1a", 0.9025, 0.392, 0.9018], ["O", "1a", 0.9923, 0.0249, 0.6581], ["O", "1a", 0.9709, 0.6129, 0.6228], ["O", "1a", 0.9724, 0.8807, 0.1378], ["O", "1a", 0.9418, 0.4802, 0.1046]], "relaxed_in": "r²SCAN+U (U = 1.7 eV on Mn and 1 eV on V)", "starting_structure": "a calculated one from the Materials Project"}, "values": {"magnetic_order": "ferrimagnetic", "kind_of_order_is_decided_in_this_method": false, "net_moment_μB_per_formula_unit": 6.0, "magnetisation_T": 0.09, "site_moments_μB": {"Mn1": 2.52, "Mn2": 2.61, "Mn3": -2.46, "Mn4": 2.6, "Mn5": 2.62, "Mn6": 2.52, "Mn7": -2.54, "V": 0.05, "O1": -0.05, "O4": -0.06, "O5": -0.16, "O8": -0.06, "O9": -0.13, "O10": -0.1, "O11": -0.07, "O13": -0.03, "O16": -0.16, "O17": -0.09, "O18": -0.08, "O19": -0.09, "O20": -0.13, "O22": -0.06, "O24": -0.05, "O25": -0.07, "O27": -0.06, "O28": -0.04, "O29": -0.04, "O30": -0.05, "O33": -0.05, "O34": -0.1, "O35": -0.06, "O36": -0.07, "O37": -0.06, "O40": -0.06, "O41": -0.06, "O42": -0.08, "O43": -0.08, "O45": -0.03, "O48": -0.04}, "spin_polarisation_at_fermi_level_percent": 96, "whole_band_gap_of_the_insulating_spin_eV": 2.09, "list_of_orders": [{"order": "parallel spins", "energy_meV_per_magnetic_atom": 0}, {"order": "the ground state's order (spins opposed in all of the Mn6–Mn7 pairs at 4.53 Å, none of the Mn1–Mn4 pairs at 4.54 Å, all of the Mn2–Mn3 pairs at 4.56 Å and all of the Mn2–Mn7 pairs at 4.78 Å)", "energy_meV_per_magnetic_atom": 0.1}, {"order": "spins opposed in none of the Mn6–Mn7 pairs at 4.53 Å, none of the Mn1–Mn4 pairs at 4.54 Å, all of the Mn2–Mn3 pairs at 4.56 Å and none of the Mn2–Mn7 pairs at 4.78 Å", "energy_meV_per_magnetic_atom": 0.8}]}, "ground_state": {"method": "r²SCAN+U", "program": "dft", "energy_above_hull_meV_per_atom": 72}, "notes_on_the_results": {"notes": ["By their coarse meshes of k-points, the list's energies can be several meV off.", "The crystal's relaxation moved far from the starting structure.", "The magnetic order is undecided, since the lowest states are too close to rank with confidence. One of them has a net moment of 12.0 μB per formula unit, and the values are for another. Spins are opposed in all of the Mn6–Mn7 pairs at 4.54 Å and in none of the Mn1–Mn4 pairs at 4.55 Å.", "This is the lowest state found from 26 collinear starts. The list's distances and energies, per Mn, are from rougher runs with fewer k-points, on the structure relaxed from parallel spins. With the two compared states relaxed and with the full k-points, this state lies 3.5 meV per Mn below parallel spins. The list leaves out further states, from +0.8 up.", "The electrons with a U may settle in several states, and this is the lowest that a search found in this cell.", "The ground state's Fermi level lies about 0.2 eV below a gap of about 1.6 eV, with 3 holes between them for every 68 atoms. A functional without exact exchange, or a high symmetry, can spread out a carrier that the real crystal traps. It is a half-metal, with its gap in the minority spin.", "The crystal comes out as a metal with its U, which suits insulators: a U favours moments, and an order of charges or orbitals that would open a gap can be missed."]}}